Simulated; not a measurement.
{"formula": "Ca2CuO3", "space_group": "Immm", "property": "magnetic ordering temperature, exchange couplings and magnons", "method": {"name": "r²SCAN linear response, with a classical Monte Carlo", "program": "The DFT code and UppASD 6.0.2", "known_error": "On insulators it came within a fifth of the measured ordering temperature for 10 of 16 in our first test, but within a quarter for only 3 of 11 in a second, where it gave 0.5 to 5 times the measured one."}, "notes": ["The spins are turned slightly, with all the electrons free to relax, and the energy is mapped on E = −Σ J e·e over pairs of unit vectors, so a positive J favours parallel spins.", "The response is on a k-mesh of 135 points, with 132 empty bands and a smearing of 0.05 eV.", "The Curie–Weiss temperature is much rougher than an ordering temperature, and can have the wrong sign where couplings compete.", "A coupling's neighbours are the number of such pairs that an atom of its first site has, on average.", "With the same couplings, quantum spins S would have mean-field and Curie–Weiss temperatures (S + 1)/S times as large as these classical ones.", "On Cu, r²SCAN's magnons are probably too high, as Sr₂CuO₂Cl₂'s are by over half.", "The remaining notes are on the crystal's structure and ground state.", "r²SCAN can choose the wrong magnetic order, or give one to a crystal that really has none."], "caution": "Some of these results are doubtful; see the notes after them.", "structure": {"cell": {"a": 3.248, "b": 3.774, "c": 12.141}, "sites": [["Ca", "4i", 0, 0, 0.3504], ["Cu", "2a", 0, 0, 0], ["O", "2d", 0.5, 0, 0.5], ["O", "4i", 0, 0, 0.1604]], "relaxed_in": "r²SCAN", "starting_structure": "a measured one from the Crystallography Open Database"}, "values": {"neel_temperature_K": null, "mean_field_temperature_K": 490, "curie_weiss_temperature_K": -376, "model_keeps_the_order": true, "magnon_bandwidth_meV": 486, "fastest_magnon_speed_km_per_s": 280, "mean_spins_with_what_they_induce_μB": {"Cu": 0.58}, "chief_couplings": [{"pair": "Cu–Cu", "distance_Å": 3.25, "neighbours": 2, "spins": "opposed", "J_meV": -0.7}, {"pair": "Cu–Cu", "distance_Å": 3.77, "neighbours": 2, "spins": "opposed", "J_meV": -54.7}, {"pair": "Cu–Cu", "distance_Å": 7.55, "neighbours": 2, "spins": "parallel", "J_meV": 7.7}, {"pair": "Cu–Cu", "distance_Å": 11.33, "neighbours": 2, "spins": "opposed", "J_meV": -1.2}, {"pair": "Cu–Cu", "distance_Å": 11.33, "neighbours": 8, "spins": "half opposed", "J_meV": 0.0}]}, "measured": ["The measured magnetic order is antiferromagnetic, by muon spin relaxation, on a single crystal, at low temperature (Kojima et al., arXiv:cond-mat/9701091, 1997).", "The measured Néel temperature is about 11 K, by muon spin relaxation (quoted by Kojima et al., arXiv:cond-mat/9701091, 1997).", "Another published value of the Néel temperature is 9 K (quoted by Janson et al., arXiv:0907.4874, 2009).", "A real order can be non-collinear, or repeat over a longer distance than any of the few arrangements that are calculated."], "ground_state": {"method": "r²SCAN", "program": "dft", "energy_above_hull_meV_per_atom": 0, "magnetic_order": "antiferromagnetic"}, "notes_on_the_results": {"notes": ["In this calculation it is an insulator.", "All of one atom's couplings add up to: Cu +127 meV. In such a sum each counts as positive where it favours this order. The model fades them out between 7 and 14 Å, and each sum is of the faded ones, though the chief couplings are given whole. In the model, parallel spins lie 112 meV per spin above this order, with the structure held.", "In the model this order is stable against every small turn, so no spiral, canting or other order lies lower.", "In a classical Monte Carlo (UppASD) it orders at 61 K, against 490 K in mean field. Its couplings of over a twentieth of the strongest join the spins only into chains. The Monte Carlo's figure then rests on what little holds the order together, and on the shape of the sample that was simulated, so it isn't given as a value. Whether and where the real crystal orders would also depend on quantum fluctuations and on the anisotropy, which is left out.", "The magnons are from linear spin-wave theory without anisotropy. The long waves' speed in the slowest direction couldn't be settled.", "The remaining notes are on the crystal's structure and ground state.", "Without a U, the gap in r²SCAN of a compound with moments on an open d shell can be several times too narrow."]}, "run_times": {"this_property": ["r²SCAN single point (12 atoms, 108 k-points, spin-polarised, light settings): 9 s on 4 vCPUs (AMD EPYC).", "r²SCAN single point with exchange couplings (12 atoms, 135 k-points, spin-polarised): 2.9 min on 16 vCPUs (Intel Xeon).", "UppASD, classical Heisenberg Monte Carlo temperature scan with the model's ground state and spin waves (2 spins and 152 couplings per cell, supercells of some thousands of spins): 23 s on 16 vCPUs (AMD EPYC).", "Together these used 53 vCPU-minutes."]}}